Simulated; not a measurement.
{"formula": "BiMoS", "space_group": "C2/m", "property": "orbital make-up of the electronic states", "method": {"name": "r²SCAN+rVV10, with Löwdin's projections of the states", "program": "our DFT code", "known_error": "In our tests on 61 crystals, our DFT code and VASP agreed within 0.05 eV on a centre and 1 point on a share nine times in ten, but another choice of orbitals often changes a share by 10 to 60% of itself, and typically moves a centre by 0.1 eV, or by 0.3 for an early metal's d and 0.7 for a metal's p."}, "notes": ["Our DFT code projects the states on free atoms' orbitals, made orthogonal by Löwdin's method, and our own script averages over energy, so counts and shares are approximate.", "A shell's centre is the mean energy of the middle 80% of its filled states, over all its element's atoms, and its marks are the means around their 10% and 90% points. Its count includes its share of the bonds, so a formally empty shell has one too.", "Energies are from the Fermi level, and states are counted down to −17 eV. A shell may have gaps between its marks, so its centre is a mean and needn't be a level. Weight in a distant band can pull a mark far out, and the centre too.", "Densities of states are of both spins, and are converged to about 5%, except beside narrow peaks and in dips. Those at the Fermi level are averaged over about 0.1 eV, so beside a steep edge they take in its tail.", "The rest of the states lies in shells that aren't named, such as most elements' outer s, or in no orbital, as between the atoms. Most metals' empty p shells aren't projected on, so their neighbours' counts and shares take in part of that weight.", "These states are calculated without spin–orbit coupling, which would split Bi 6p."], "values": {"filled_shells": {"Bi 6s": {"electrons_per_atom": 1.8, "centre_eV": -11.03, "lower_mark_eV": -12.5, "upper_mark_eV": -6.9}, "Bi 6p": {"electrons_per_atom": 3.1, "centre_eV": -2.78, "lower_mark_eV": -6.7, "upper_mark_eV": -1.1}, "Mo 4d": {"electrons_per_atom": 5.3, "centre_eV": -3.07, "lower_mark_eV": -7.3, "upper_mark_eV": -1.1}, "S 3p": {"electrons_per_atom": 4.3, "centre_eV": -4.47, "lower_mark_eV": -6.1, "upper_mark_eV": -1.9}}, "states_at_the_fermi_level_per_eV_per_atom": 0.25, "mean_states_per_eV_per_atom_in_ranges_from_the_fermi_level": {"−1.5 to 0 eV": 0.46, "−0.3 to 0 eV": 0.23, "0 to 0.3 eV": 0.36, "0 to 1.5 eV": 0.55}, "shares_at_the_fermi_level_percent": {"Mo 4d": 54, "Bi 6p": 28, "S 3p": 10, "Bi 6s": 4, "the rest": 4}, "states_at_the_fermi_level_per_eV_per_atom_of_its_element": {"Bi 6s": 0.027, "Bi 6p": 0.21, "Mo 4d": 0.41, "S 3p": 0.075}}, "structure": {"cell": {"a": 13.022, "b": 3.24, "c": 6.702, "beta": 111.49}, "sites": [["Bi", "4i", 0.1248, 0, 0.4748], ["Mo", "4i", 0.2382, 0, 0.1528], ["S", "4i", 0.3906, 0, 0.042]], "relaxed_in": "r²SCAN+rVV10", "starting_structure": "a calculated one from the Alexandria database"}, "ground_state": {"method": "r²SCAN+rVV10", "program": "our DFT code", "energy_above_hull_meV_per_atom": 56, "magnetic_order": "none"}, "notes_on_the_results": {"notes": ["Within 1.5 eV of the Fermi level the density of states, per eV and atom and averaged over about 0.1 eV, is highest (1.05) at the lower end of that range. Within 1.5 eV of the Fermi level it is lowest (0.13) at −0.60 eV."]}, "run_times": {"this_property": ["Our DFT code, r²SCAN+rVV10 single point with density of states (6 atoms, 726 k-points, 4,851-point k-mesh for the density of states): 1.9 min on 16 vCPUs (Intel Xeon)."]}}